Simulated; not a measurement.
{"material": "amorphous B₄₇N₃₀H₂₃ at 2.021 g/cm³", "family": "covalent amorphous films", "design": {"base": "B", "second": "H", "second_percent": 23, "third": "N", "third_percent": 30, "fourth": null, "fourth_percent": 0, "packing": 71}, "nominal_atomic_percent": {"B": 47.0, "H": 23.0, "N": 30.0}, "method": "One cell of this glass, which learned potentials quenched from the melt and DFT then relaxed. One cell's values scatter about the glass's. Springs hindered gas molecules from forming while it was hot, and where there is Si they also hinder any O from bonding to C or H. The density is an input. So fast a quench leaves far more dangling bonds than a real film has, and the composition may really crystallise or unmix. VASP then calculated the cells in r²SCAN+rVV10 at one k-point, without spin. A cell counts as relaxed if no force is over 0.15 eV/Å. A learned potential proposes how the ions follow a strain or a field, and directions in which it slides are pinned. That can leave one cell's modulus a fifth too high. The moduli are Voigt's averages, an upper bound. Neighbours are counted within 0.4 Å of the sum of their covalent radii but not across four-membered rings, and their means are over the atoms other than hydrogen. The mean bond length averages each kind of bond's median, and leaves out bonds to hydrogen. The formation energy is from the elements' crystals and molecules, whose runs had their own cutoff and k-meshes, with no correction. The electrons' responses are plain r²SCAN's. The spectrum is of independent electrons on a finer mesh, with the empty bands raised by HSE06's shift. The index is at 633 nm, from ε∞ in a finite field, with that spectrum's dispersion. A defect's absorption can pull a cell's index below √ε∞.", "check_against_measurements": {"summary": "Against measurements on deposited films, at their measured densities, this method's mean error, and its root-mean-square error in a change, were: Young's modulus 15% high and 31% (9 cases, and 4 with no value); index 31% high and 76% (10 cases, and 7 with no value); dielectric constant κ 4% low and 23% (13 cases, and 1 with no value). Over amorphous materials of all sorts, they were 1% high and 2% for 50 bond lengths, and 1% high and 13% for 53 coordination numbers. The index did no better than predicting no change. No formation energy or thermal conductivity was compared.", "properties": {"Young's modulus": {"bar": "missed, with an error in a change of 31%, against a bar of 22% and 143% for predicting no change", "least_change_taken_as_resolved": "37%"}, "dielectric constant κ": {"bar": "missed, with an error in a change of 23%, against a bar of 15% and 40% for predicting no change", "least_change_taken_as_resolved": "27%"}, "mean bond length": {"bar": "missed, with an error in a change of 2.7% among films, against a bar of 2% and 22% for predicting no change", "least_change_taken_as_resolved": "4%"}, "mean coordination number": {"bar": "missed, with an error in a change of 13% (15% among films), against a bar of 10% and 69% for predicting no change", "least_change_taken_as_resolved": "17%"}}, "failed": {"refractive index": "an error in a change of 76%, against a bar of 3.5% and 18% for predicting no change"}}, "atoms_in_the_cell": {"B": 56, "H": 28, "N": 36}, "density_g_per_cm3": 2.021, "youngs_modulus_gpa": 158.928, "mean_coordination": 3.87, "mean_bond_length_angstrom": 1.571, "formation_energy_ev_per_atom": -0.583, "pressure_gpa": 3.855, "static_dielectric_constant": 6.025, "refractive_index": 2.123, "bulk_modulus_gpa": 102.843, "shear_modulus_gpa": 63.958, "electronic_dielectric_constant": 4.102, "hse06_gap_between_levels_at_gamma_ev": 1.851, "failures": [], "structure_from_the_learned_potential": {"cubic_cell_side_angstrom": 9.778, "positions_angstrom": {"B": [[2.155, 1.49, 4.709], [6.913, 5.822, 8.326], [4.369, 1.407, 5.744], [1.55, 2.8, 0.824], [9.577, 5.864, 5.058], [5.88, 3.541, 7.799], [2.933, 6.816, 2.111], [4.798, 6.075, 6.651], [5.692, 3.842, 5.276], [5.489, 0.419, 6.73], [8.081, 0.024, 6.506], [0.074, 5.269, 7.443], [5.864, 3.864, 0.341], [0.236, 9.577, 8.536], [3.754, 5.239, 4.488], [1.844, 4.765, 5.67], [2.697, 8.481, 1.651], [3.82, 8.252, 7.272], [8.109, 4.063, 8.771], [3.766, 3.234, 3.968], [7.167, 2.355, 7.37], [9.471, 1.842, 7.948], [5.287, 8.999, 2.719], [2.285, 0.439, 6.892], [0.375, 1.042, 9.494], [2.687, 7.919, 3.427], [7.643, 4.847, 3.909], [2.122, 4.168, 8.183], [2.482, 4.374, 3.814], [5.998, 3.618, 2.75], [7.754, 1.329, 4.032], [5.511, 7.308, 3.138], [7.778, 4.677, 6.359], [1.004, 7.886, 3.81], [3.914, 6.625, 3.562], [4.326, 8.263, 4.008], [3.874, 7.477, 0.779], [1.371, 1.721, 8.179], [1.94, 4.91, 2.249], [7.974, 4.486, 1.48], [9.127, 6.368, 2.75], [9.192, 1.283, 1.848], [4.602, 6.369, 1.944], [6.229, 7.869, 7.154], [9.176, 8.75, 2.245], [0.379, 4.677, 0.102], [4.297, 9.119, 1.267], [0.741, 1.071, 6.653], [3.654, 3.287, 8.907], [2.219, 2.545, 3.38], [3.857, 3.728, 6.456], [3.965, 2.795, 1.532], [1.525, 8.468, 8.372], [5.477, 7.819, 1.436], [3.589, 9.348, 2.875], [9.582, 0.495, 4.179]], "H": [[1.713, 8.901, 1.13], [2.744, 6.611, 6.644], [4.978, 1.82, 2.972], [5.326, 0.506, 5.406], [7.759, 9.161, 4.526], [3.721, 7.108, 9.446], [4.449, 0.227, 0.476], [4.886, 5.294, 1.579], [8.042, 7.619, 6.189], [4.507, 8.55, 5.117], [6.931, 0.56, 8.081], [6.673, 1.77, 4.071], [8.471, 9.576, 0.532], [1.853, 6.189, 1.882], [1.588, 7.397, 8.854], [2.635, 1.24, 1.698], [6.256, 2.401, 8.256], [6.438, 7.802, 0.739], [3.23, 0.602, 3.294], [3.09, 4.716, 8.8], [6.506, 6.958, 3.705], [0.317, 2.299, 4.944], [8.474, 7.238, 0.97], [1.07, 2.871, 3.349], [7.335, 6.564, 9.16], [8.25, 8.035, 7.723], [6.135, 0.036, 2.931], [4.702, 1.321, 7.118]], "N": [[9.314, 0.424, 7.253], [4.499, 2.806, 5.257], [2.443, 4.016, 6.693], [4.463, 3.332, 7.71], [7.702, 8.289, 6.888], [0.864, 4.864, 8.54], [6.515, 4.384, 8.871], [8.351, 2.684, 8.144], [2.617, 2.263, 1.798], [0.168, 6.634, 3.916], [5.182, 8.822, 7.179], [8.374, 5.12, 7.606], [8.187, 0.193, 4.99], [6.428, 4.108, 3.977], [0.358, 1.821, 0.903], [2.206, 2.724, 8.987], [6.687, 3.629, 6.448], [3.008, 0.938, 5.711], [9.054, 7.393, 1.781], [0.71, 1.38, 5.164], [4.496, 3.31, 0.351], [6.038, 6.464, 7.309], [6.907, 0.866, 7.098], [8.556, 0.027, 1.515], [3.676, 6.892, 6.916], [4.633, 4.968, 5.707], [2.619, 9.009, 7.596], [8.339, 5.15, 2.688], [8.902, 1.559, 3.271], [6.678, 3.795, 1.505], [0.186, 9.041, 3.457], [4.735, 2.811, 2.784], [0.675, 5.54, 6.135], [8.748, 4.502, 0.276], [8.25, 5.237, 5.146], [1.336, 4.275, 1.161]]}}, "structure_relaxed_by_dft": {"cubic_cell_side_angstrom": 9.778, "positions_angstrom": {"B": [[2.115, 1.462, 4.659], [6.986, 5.833, 8.285], [4.345, 1.357, 5.685], [1.537, 2.84, 0.85], [9.533, 5.888, 5.062], [5.858, 3.564, 7.811], [2.873, 6.791, 2.134], [4.851, 6.056, 6.646], [5.696, 3.802, 5.276], [5.507, 0.402, 6.691], [8.113, 0.076, 6.551], [0.053, 5.276, 7.44], [5.873, 3.869, 0.342], [0.321, 9.603, 8.526], [3.776, 5.213, 4.516], [1.788, 4.748, 5.673], [2.699, 8.452, 1.628], [3.906, 8.223, 7.299], [8.098, 4.083, 8.777], [3.766, 3.231, 3.976], [7.146, 2.372, 7.372], [9.432, 1.878, 8.007], [5.3, 8.912, 2.71], [2.282, 0.218, 6.699], [0.41, 1.076, 9.499], [2.643, 7.943, 3.424], [7.633, 4.849, 3.911], [2.149, 4.29, 8.204], [2.456, 4.349, 3.781], [6.018, 3.589, 2.751], [7.733, 1.351, 4.03], [5.452, 7.227, 3.182], [7.748, 4.676, 6.363], [0.974, 7.938, 3.831], [3.831, 6.617, 3.597], [4.288, 8.248, 4.007], [3.848, 7.386, 0.783], [1.325, 1.825, 8.244], [1.922, 4.953, 2.245], [7.965, 4.52, 1.48], [9.085, 6.429, 2.767], [9.193, 1.329, 1.856], [4.531, 6.29, 1.99], [6.306, 7.863, 7.114], [9.161, 8.8, 2.26], [0.361, 4.724, 0.096], [4.331, 9.025, 1.236], [0.836, 0.966, 6.663], [3.678, 3.177, 8.92], [2.256, 2.556, 3.372], [3.842, 3.717, 6.458], [3.977, 2.782, 1.534], [1.559, 8.459, 8.256], [5.468, 7.68, 1.455], [3.611, 9.326, 2.828], [9.579, 0.56, 4.193]], "H": [[1.723, 8.871, 1.086], [2.802, 6.565, 6.756], [4.97, 1.813, 2.969], [5.398, 0.547, 5.364], [7.807, 9.197, 4.577], [3.678, 7.0, 9.456], [4.494, 0.127, 0.432], [4.765, 5.18, 1.707], [8.171, 7.691, 6.205], [4.468, 8.567, 5.108], [6.901, 0.578, 8.108], [6.619, 1.711, 4.012], [8.585, 9.624, 0.52], [1.761, 6.244, 1.905], [1.581, 7.31, 8.577], [2.594, 1.272, 1.685], [6.222, 2.415, 8.271], [6.444, 7.579, 0.788], [3.339, 0.627, 3.179], [3.059, 4.923, 8.739], [6.416, 6.831, 3.767], [0.315, 2.348, 5.038], [8.519, 7.287, 0.947], [1.145, 3.025, 3.438], [7.367, 6.602, 9.118], [8.311, 8.097, 7.76], [6.163, 9.706, 2.934], [4.638, 1.264, 7.07]], "N": [[9.324, 0.495, 7.318], [4.485, 2.772, 5.252], [2.431, 4.041, 6.688], [4.444, 3.328, 7.716], [7.774, 8.325, 6.908], [0.837, 4.891, 8.533], [6.489, 4.422, 8.875], [8.31, 2.717, 8.152], [2.613, 2.292, 1.812], [0.092, 6.707, 3.958], [5.256, 8.807, 7.132], [8.355, 5.132, 7.605], [8.185, 0.259, 5.03], [6.439, 4.068, 3.982], [0.381, 1.851, 0.933], [2.221, 2.808, 9.022], [6.674, 3.611, 6.457], [3.023, 0.836, 5.575], [9.08, 7.436, 1.775], [0.706, 1.412, 5.192], [4.522, 3.26, 0.344], [6.122, 6.46, 7.22], [6.89, 0.882, 7.122], [8.538, 0.071, 1.515], [3.748, 6.855, 6.965], [4.657, 4.937, 5.711], [2.75, 8.996, 7.611], [8.314, 5.196, 2.692], [8.869, 1.613, 3.277], [6.686, 3.792, 1.502], [0.175, 9.099, 3.469], [4.743, 2.809, 2.785], [0.646, 5.547, 6.124], [8.733, 4.537, 0.279], [8.218, 5.24, 5.155], [1.309, 4.334, 1.167]]}}, "run_times": ["melt and quenches on learned NEPs in LAMMPS, and an anneal on PET-MAD-S 1.6, 6 runs (118 to 120 atoms): 6,393 to 8,726 s each on 4 vCPUs (AMD EPYC).", "r²SCAN+rVV10 relaxation in VASP, 6 runs (118 to 120 atoms): 464 to 936 s each on 16 vCPUs (AMD EPYC, Intel Xeon).", "r²SCAN response to a field in VASP, 4 runs (118 to 120 atoms): 754 to 1,521 s each on 16 vCPUs (AMD EPYC, Intel Xeon).", "r²SCAN+rVV10 force constants in VASP, 4 runs (118 to 120 atoms): 390 to 801 s each on 16 vCPUs (AMD EPYC, Intel Xeon).", "r²SCAN+rVV10 elastic constants in VASP, 6 runs (118 to 120 atoms): 579 to 1,251 s each on 16 vCPUs (AMD EPYC, Intel Xeon).", "HSE06 levels in VASP, 4 runs (118 to 120 atoms): 62 to 80 s each on 16 vCPUs (AMD EPYC).", "r²SCAN optical spectrum in VASP, 4 runs (118 to 120 atoms): 195 to 422 s each on 16 vCPUs (AMD EPYC, Intel Xeon).", "r²SCAN response to a field in VASP (again, by damped steps, as the Born charges had missed their sum rule) (120 atoms): 2,111 s on 16 vCPUs (Intel Xeon)."]}